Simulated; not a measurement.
{"formula": "HfCuAu", "space_group": "I4mm", "property": "relaxed structure and formation energy", "method": {"name": "r²SCAN", "program": "our DFT code", "known_error": "On alloys and other crystals with few anions or none in our tests, it missed measured formation enthalpies by 0.05 eV per atom and volumes by 1.5% on average. Its competing phases and elements may have used any of our builds. Put on one zero, their energies agreed within 0.13 meV per atom in nine of ten, but about one magnetic run in fifty ended in another state."}, "notes": ["A learned potential took the relaxation's first steps, and DFT finished it. No distortion of lower symmetry was looked for, except any that an order of spins or orbitals brings, so the crystal may be unstable against one.", "The values with spin–orbit coupling rest on a further run, with no atom moved and the spins started along c. All the others leave it out. In our tests on six compounds, our DFT code and VASP differed by 0.01 eV per atom on average in the coupling's effect on the formation energy.", "The hull is built from a list of measured and predicted phases of these elements, in the same method. Most of those were relaxed by a learned potential and then loosely by DFT, which in a few left the potential's cell as it was.", "In our tests the cohesive energies of 22 transition metals missed by 0.4 eV per atom on average, and a compound carries its elements' errors in proportion.", "The states at the Fermi level are averaged over about 0.1 eV.", "The formation energy is relative to hcp Hf, fcc Cu and fcc Au.", "Our list of phases has no other structure of this formula, so none was compared."], "caution": "Some of these results are doubtful; see the notes after them.", "values": {"formation_energy_eV_per_atom": -0.368, "energy_above_hull_meV_per_atom": 64, "cohesive_energy_eV_per_atom": 4.93, "band_gap_eV": 0.0, "states_at_fermi_level_per_eV_per_atom": 0.32, "unenhanced_sommerfeld_coefficient_mJ_per_K2_per_mol_of_atoms": 0.75, "density_g_per_cm3": 14.57, "volume_Å3_per_atom": 16.68, "magnetic_order": "ferromagnetic", "kind_of_order_is_decided_in_this_method": false, "net_moment_μB_per_formula_unit": 0.29, "formation_energy_with_spin_orbit_eV_per_atom": -0.391, "band_gap_with_spin_orbit_eV": 0.0, "states_at_fermi_level_with_spin_orbit_per_eV_per_atom": 0.33, "dimensions_of_bonding": 3, "is_polar": true, "nearest_neighbours_Å": {"Cu–Au": 2.76, "Hf–Au": 2.77}, "neighbours": {"Hf": "5 Au (1 at 2.77 and 4 at 2.85 Å), 5 Cu (4 at 2.81 and 1 at 2.87 Å) and 4 Hf at 3.41 Å", "Cu": "5 Au (4 at 2.76 and 1 at 2.96 Å) and 5 Hf (4 at 2.81 and 1 at 2.87 Å)", "Au": "5 Cu (4 at 2.76 and 1 at 2.96 Å) and 5 Hf (1 at 2.77 and 4 at 2.85 Å)"}, "shortest_distances_of_other_pairs_Å": {"Cu–Cu": 3.41, "Au–Au": 3.41}, "lowest_mixture_of_other_formulas": [{"formula": "HfAu", "space_group": "P4/nmm", "share_of_atoms": 0.5, "formation_energy_eV_per_atom": -0.584, "structure_is_from": "the Materials Project"}, {"formula": "HfCu4Au", "space_group": "F-43m", "share_of_atoms": 0.5, "formation_energy_eV_per_atom": -0.281, "structure_is_from": "OQMD"}], "energy_above_that_mixture_meV_per_atom": 64}, "structure": {"cell": {"a": 3.411, "c": 8.601}, "sites": [["Hf", "2a", 0, 0, 0], ["Cu", "2a", 0, 0, 0.3333], ["Au", "2a", 0, 0, 0.6774]], "relaxed_in": "r²SCAN", "before_relaxation": {"source": "a calculated one, made by putting other elements into a structure from the Materials Project or the Crystallography Open Database and relaxing it with the learned potential PET-OMat", "space_group": "I4mm", "cell": {"a": 3.468, "c": 8.492}, "sites": [["Hf", "2a", 0, 0, 0], ["Cu", "2a", 0, 0, 0.3349], ["Au", "2a", 0, 0, 0.6726]]}}, "notes_on_the_results": {"notes": ["The magnetic order is undecided, since a rougher run with opposed spins, which are slight within the atomic spheres, ended near or below parallel spins and wasn't followed up. DFT often gives a metal weak moments that the real one lacks, so this one's may not be real."]}, "run_times": {"relaxation_and_ground_state": ["The learned potential PET-MAD, first guess at the structure, which DFT may not use (3 atoms): 12 s on 4 vCPUs (Intel Xeon).", "Our DFT code, r²SCAN single point, 8 runs: from 5 s (3 atoms, 200 k-points, spin-polarised) to 76 s (6 atoms, 512 k-points, spin-polarised, light settings) on 4 vCPUs (Intel Xeon), summing to 3.4 min.", "Our DFT code, r²SCAN relaxation (3 atoms, 864 k-points, spin-polarised, 5 steps): 4 s on one H100 GPU.", "Our DFT code, r²SCAN relaxation, 2 runs (3 atoms, 4,608 k-points): 46 s (6 steps) and 97 s (spin-polarised, 4 steps) on 4 vCPUs (Intel Xeon).", "Our DFT code, r²SCAN single point with band energies (3 atoms, 4,608 k-points, bands at 348 k-points, spin-polarised): 37 s on 4 vCPUs (AMD EPYC 9R45).", "Our DFT code, r²SCAN single point with density of states (3 atoms, 3,087 k-points, spin-polarised): 75 s on 4 vCPUs (AMD EPYC 7R43).", "Our DFT code, r²SCAN+SOC single point with density of states (3 atoms, 3,087 k-points): 8.3 min on 4 vCPUs (Intel Xeon Platinum 8375C).", "Our DFT code, r²SCAN+SOC single point with density of states (3 atoms, 3,087 k-points): 39 s on 16 vCPUs (AMD EPYC).", "Together these used 75 vCPU-minutes and 4 s of an H100."]}}